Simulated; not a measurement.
{"formula": "Zr2FeCu", "space_group": "P4/mmm", "property": "orbital make-up of the electronic states", "method": {"name": "r²SCAN, with Löwdin's projections of the states", "program": "our DFT code", "known_error": "In our tests on 61 crystals, our DFT code and VASP agreed within 0.05 eV on a centre and 1 point on a share nine times in ten, but another choice of orbitals often changes a share by 10 to 60% of itself, and typically moves a centre by 0.1 eV, or by 0.3 for an early metal's d and 0.7 for a metal's p."}, "notes": ["Our DFT code projects the states on free atoms' orbitals, made orthogonal by Löwdin's method, and our own script averages over energy, so counts and shares are approximate.", "A shell's centre is the mean energy of the middle 80% of its filled states, over all its element's atoms, and its marks are the means around their 10% and 90% points. Its count includes its share of the bonds, so a formally empty shell has one too.", "Energies are from the Fermi level, and states are counted down to −12 eV, or −17 for Zr 4d. A shell may have gaps between its marks, so its centre is a mean and needn't be a level. Weight in a distant band can pull a mark far out, and the centre too.", "Densities of states are of both spins, and are converged to about 5%, except beside narrow peaks and in dips. Those at the Fermi level are averaged over about 0.1 eV, so beside a steep edge they take in its tail.", "The rest of the states lies in shells that aren't named, such as most elements' outer s, or in no orbital, as between the atoms. Most metals' empty p shells aren't projected on, so their neighbours' counts and shares take in part of that weight.", "The remaining notes are on the crystal's structure and ground state.", "r²SCAN puts the magnetic metals Cr, Fe and Co too low in energy beside many of their compounds, so one that has been made can seem unstable, most of all where that element is among its competing phases.", "r²SCAN can give a metal moments that are too large, or that the real one lacks, and can choose the wrong order."], "values": {"filled_shells": {"Zr 4d": {"electrons_per_atom": 3.2, "centre_eV": -2.02, "lower_mark_eV": -4.1, "upper_mark_eV": -0.4}, "Fe 3d": {"electrons_per_atom": 6.8, "centre_eV": -1.74, "lower_mark_eV": -3.1, "upper_mark_eV": -0.5}, "Cu 3d": {"electrons_per_atom": 9.6, "centre_eV": -3.43, "lower_mark_eV": -3.9, "upper_mark_eV": -2.4}}, "states_at_the_fermi_level_per_eV_per_atom": 0.82, "mean_states_per_eV_per_atom_in_ranges_from_the_fermi_level": {"−1.5 to 0 eV": 1.02, "−0.3 to 0 eV": 0.95, "0 to 0.3 eV": 0.68, "0 to 1.5 eV": 0.72}, "shares_at_the_fermi_level_percent": {"Zr 4d": 52, "Fe 3d": 22, "Cu 3d": 6, "the rest": 20}, "states_at_the_fermi_level_per_eV_per_atom_of_its_element": {"Zr 4d": 0.85, "Fe 3d": 0.72, "Cu 3d": 0.2}}, "structure": {"cell": {"a": 4.559, "c": 3.265}, "sites": [["Zr", "2e", 0, 0.5, 0.5], ["Fe", "1a", 0, 0, 0], ["Cu", "1c", 0.5, 0.5, 0]], "relaxed_in": "r²SCAN", "starting_structure": "a calculated one from the Alexandria database"}, "ground_state": {"method": "r²SCAN", "program": "our DFT code", "energy_above_hull_meV_per_atom": 88, "magnetic_order": "ferrimagnetic"}, "notes_on_the_results": {"notes": ["Within 1.5 eV of the Fermi level the density of states, per eV and atom and averaged over about 0.1 eV, is highest (1.42) at −0.75 eV. It stays above half of that from −1.23 to +0.13 eV. Within 1.5 eV of the Fermi level it is lowest (0.53) at +1.45 eV."]}, "run_times": {"this_property": ["Our DFT code, r²SCAN single point with density of states (4 atoms, 704 k-points, 4,500-point k-mesh for the density of states, spin-polarised): 91 s on 4 vCPUs (Intel Xeon)."]}}